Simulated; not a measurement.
{"formula": "Fe5Al8", "space_group": "I-43m", "property": "core-level shift in X-ray photoemission", "of": {"line": "Al 2p", "reference": "aluminium, in space group 225"}, "method": {"name": "r²SCAN without spin–orbit coupling, with a core electron lifted to the Fermi level on one atom in a supercell of 52 atoms, and the valence electrons relaxed (ΔSCF). Our own script subtracts the reference crystal's result", "program": "VASP 6.6.1", "known_error": "Our only tests on magnets were ten lines of Fe, Co, Ni, NiO, Co₃Sn₂S₂, CuBi₂O₄ and VN (to which r²SCAN gives moments), of which divalent Cu's lay 1.5 eV below the measured one, and the others from 0.7 below to 0.4 above, while in ionic oxides without moments most lines were about 1 eV too high."}, "notes": ["The spins were started in the crystal's antiferromagnetic order. The reference, aluminium, is calculated with no moments allowed, so any shift includes what the moments themselves do.", "The sites of Al are numbered as the structure lists them, and a value without a site is the mean over its atoms.", "A positive shift is a higher binding energy than the reference's. The initial-state part is from the level's depth in the ground state, and the screening part is positive where the hole is screened less well than in the reference. Satellites, vibrations and surfaces are left out.", "The level's depth is from the crystal's own cell, and the screening part from two runs of the supercell with the same settings, with the hole and without. There the hole's atom is a species of its own, and the others may have softer PAW files.", "The reference was calculated at its measured structure.", "The remaining notes are on the crystal's structure and ground state.", "r²SCAN puts the magnetic metals Cr, Fe and Co too low in energy beside many of their compounds, so one that has been made can seem unstable, most of all where that element is among its competing phases.", "r²SCAN can give a metal moments that are too large, or that the real one lacks, and can choose the wrong order."], "values": {"binding_energy_from_the_fermi_level_eV": 72.44, "binding_energy_shift_eV": -0.26, "initial_state_part_eV": -0.53, "screening_part_eV": 0.27, "binding_energy_from_the_fermi_level_by_site_eV": {"Al1": 72.24, "Al2": 72.51}, "binding_energy_shift_by_site_eV": {"Al1": -0.46, "Al2": -0.19}, "initial_state_part_by_site_eV": {"Al1": -0.77, "Al2": -0.45}, "screening_part_by_site_eV": {"Al1": 0.31, "Al2": 0.26}, "counted_from": "the Fermi level", "reference_counted_from": "the Fermi level"}, "structure": {"cell": {"a": 8.81}, "sites": [["Fe", "8c", 0.1688, 0.1688, 0.1688], ["Fe", "12e", 0.3593, 0, 0], ["Al", "8c", 0.3944, 0.3944, 0.3944], ["Al", "24g", 0.1893, 0.1893, 0.4621]], "relaxed_in": "r²SCAN", "starting_structure": "a calculated one from the Materials Project"}, "ground_state": {"method": "r²SCAN", "program": "our DFT code", "energy_above_hull_meV_per_atom": 44, "magnetic_order": "antiferromagnetic"}, "run_times": {"this_property": ["VASP, r²SCAN ground state with its core levels, 2 runs: 12 s (1 atom, 23×23×23 k-mesh) and 34 min (52 atoms, 128 k-points, spin-polarised) on 16 vCPUs (AMD EPYC).", "VASP, r²SCAN ΔSCF core-level binding energy from a ground state and a core-hole run, 3 runs: from 77 s (27 atoms, 4×4×4 k-mesh) to 17 min (52 atoms, 32 k-points, spin-polarised) on 16 vCPUs (AMD EPYC), summing to 30 min.", "Together these used 17 vCPU-hours.", "Its runs, timed or not, include those on its reference."]}}